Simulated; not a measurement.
{"material": "amorphous CaO on GaN", "family": "amorphous insulators on GaN and silicon carbide", "design": {"channel": "GaN", "host": "Ca", "guest": null, "share": 0.5, "nitrogen": 0}, "what": "one periodic stack of partly crystallised CaO and GaN(0001), with two interfaces", "formula": "Ca59Ga120H18N120O68", "method": "Quenched from the melt with the learned potential PET-MAD, and partly relaxed in r²SCAN with the channel's inner planes held. The barriers use this stack's line-up, HSE06 edges for the channel, and dielectric-dependent PBE0 edges for the vibrating glass. The channel is two mirrored halves, whose backs are capped with hydrogen and face each other across a gap.", "check_against_measurements": {"summary": "Barriers for holes were compared with 18 photoemission values from three groups, mostly of simple oxides on GaN. A change of insulator within one group's values was 0.63 eV off, against 1.03 eV for predicting no change, but among the metal oxides alone it was hardly better than predicting no change. Barriers for electrons failed the same check (1.6 eV off, no better than no change), and oxynitrides, the interface's own dipole and the other properties are unchecked.", "properties": {"barrier for holes": {"bar": "missed, with an error in a change of 0.63 eV, where 0.5 was allowed and predicting no change gives 1.03", "least_change_taken_as_resolved": "0.65 eV"}}, "failed": {"barrier for electrons": "an error in a change of 1.63 eV, against a bar of 0.50 and 1.60 for predicting no change"}}, "known_limit": "Against 12 measured cases on GaN and SiC, ten of this method's conduction edges were within about 0.8 eV, as often high as low. MgO's was about 3 eV too low, and that of an oxide of Al and Ti 1.5 eV too high. So a change in the barrier for electrons between insulators was no better than predicting none.", "caveats": ["By our own rule, a cell is partly crystallised if its cations' strongest Bragg peak is over half a perfect crystal's. Glassy ones have 0.15 to 0.4 of it, and some lie between.", "The hybrid's gaps of these glasses can miss those of real films by about 2 eV either way. Silica's is 9.9 eV against a measured 8.9 (Afanas'ev and Stesmans, 2000), and MgO's barriers on GaN are 2.3 eV for holes and 0.1 for electrons, against a measured 1.2 and 2.8 (Supardan and colleagues, 2019)."], "caution": "Some of these results are doubtful; see the notes after them.", "quench_ps": 13.8, "partly_crystallised": true, "strongest_bragg_peak_of_the_cations": 0.886, "barriers_ev": {"electrons": 1.633, "holes": -0.019}, "r2scan_gap_at_one_k_point_ev": 0.776, "largest_force_left_ev_angstrom": 0.035, "structure_from_learned_potential": {"lattice_angstrom": [[9.567, 5.524, 0.0], [-9.567, 5.524, 0.0], [0.0, 0.0, 54.134]], "sites_fractional": [["Ga", 0.0207, 0.5072, 0.5205], ["Ga", 0.1686, 0.8472, 0.5204], ["Ga", 0.0014, 0.0008, 0.512], ["Ga", 0.1655, 0.3211, 0.5206], ["Ga", 0.3347, 0.6674, 0.512], ["Ga", 0.354, 0.1738, 0.5205], ["Ga", 0.5019, 0.5137, 0.5204], ["Ga", 0.6874, 0.8405, 0.5205], ["Ga", 0.4989, 0.9878, 0.5206], ["Ga", 0.6681, 0.3341, 0.5119], ["Ga", 0.8322, 0.6545, 0.5206], ["Ga", 0.8352, 0.1806, 0.5203], ["N", 0.1731, 0.6811, 0.5061], ["N", 0.3408, 0.0025, 0.5073], ["N", 0.1785, 0.163, 0.5066], ["N", 0.3276, 0.4943, 0.5067], ["N", 0.5118, 0.8296, 0.5066], ["N", 0.5065, 0.3477, 0.5061], ["N", 0.6741, 0.669, 0.5073], ["N", 0.8398, 0.0145, 0.5061], ["N", 0.6608, 0.1609, 0.5066], ["N", 0.8452, 0.4964, 0.5066], ["N", 0.9942, 0.8276, 0.5067], ["N", 0.0075, 0.3358, 0.5073], ["Ga", 0.1655, 0.6684, 0.4699], ["Ga", 0.3343, 0.0003, 0.4712], ["Ga", 0.17, 0.1681, 0.4701], ["Ga", 0.3325, 0.4972, 0.4701], ["Ga", 0.5034, 0.8348, 0.4701], ["Ga", 0.4988, 0.3351, 0.4699], ["Ga", 0.6676, 0.6669, 0.4712], ["Ga", 0.8322, 0.0017, 0.4699], ["Ga", 0.6658, 0.1639, 0.4701], ["Ga", 0.8367, 0.5015, 0.4701], ["Ga", 0.9992, 0.8306, 0.4701], ["Ga", 0.001, 0.3336, 0.4712], ["N", 0.0, 0.5, 0.4585], ["N", 0.1667, 0.8333, 0.4585], ["N", 0.0, 0.0, 0.4585], ["N", 0.1667, 0.3333, 0.4585], ["N", 0.3333, 0.6667, 0.4585], ["N", 0.3333, 0.1667, 0.4585], ["N", 0.5, 0.5, 0.4585], ["N", 0.6667, 0.8333, 0.4585], ["N", 0.5, 0.0, 0.4585], ["N", 0.6667, 0.3333, 0.4585], ["N", 0.8333, 0.6667, 0.4585], ["N", 0.8333, 0.1667, 0.4585], ["Ga", 0.0, 0.5, 0.4223], ["Ga", 0.1667, 0.8333, 0.4223], ["Ga", 0.0, 0.0, 0.4223], ["Ga", 0.1667, 0.3333, 0.4223], ["Ga", 0.3333, 0.6667, 0.4223], ["Ga", 0.3333, 0.1667, 0.4223], ["Ga", 0.5, 0.5, 0.4223], ["Ga", 0.6667, 0.8333, 0.4223], ["Ga", 0.5, 0.0, 0.4223], ["Ga", 0.6667, 0.3333, 0.4223], ["Ga", 0.8333, 0.6667, 0.4223], ["Ga", 0.8333, 0.1667, 0.4223], ["N", 0.1667, 0.6667, 0.4105], ["N", 0.3333, 1.0, 0.4105], ["N", 0.1667, 0.1667, 0.4105], ["N", 0.3333, 0.5, 0.4105], ["N", 0.5, 0.8333, 0.4105], ["N", 0.5, 0.3333, 0.4105], ["N", 0.6667, 0.6667, 0.4105], ["N", 0.8333, 1.0, 0.4105], ["N", 0.6667, 0.1667, 0.4105], ["N", 0.8333, 0.5, 0.4105], ["N", 0.0, 0.8333, 0.4105], ["N", 1.0, 0.3333, 0.4105], ["Ga", 0.1667, 0.6667, 0.3744], ["Ga", 0.3333, 1.0, 0.3744], ["Ga", 0.1667, 0.1667, 0.3744], ["Ga", 0.3333, 0.5, 0.3744], ["Ga", 0.5, 0.8333, 0.3744], ["Ga", 0.5, 0.3333, 0.3744], ["Ga", 0.6667, 0.6667, 0.3744], ["Ga", 0.8333, 1.0, 0.3744], ["Ga", 0.6667, 0.1667, 0.3744], ["Ga", 0.8333, 0.5, 0.3744], ["Ga", 0.0, 0.8333, 0.3744], ["Ga", 1.0, 0.3333, 0.3744], ["N", 0.0, 0.5, 0.3625], ["N", 0.1667, 0.8333, 0.3625], ["N", 0.0, 0.0, 0.3625], ["N", 0.1667, 0.3333, 0.3625], ["N", 0.3333, 0.6667, 0.3625], ["N", 0.3333, 0.1667, 0.3625], ["N", 0.5, 0.5, 0.3625], ["N", 0.6667, 0.8333, 0.3625], ["N", 0.5, 0.0, 0.3625], ["N", 0.6667, 0.3333, 0.3625], ["N", 0.8333, 0.6667, 0.3625], ["N", 0.8333, 0.1667, 0.3625], ["Ga", 0.0, 0.5, 0.3264], ["Ga", 0.1667, 0.8333, 0.3264], ["Ga", 0.0, 0.0, 0.3264], ["Ga", 0.1667, 0.3333, 0.3264], ["Ga", 0.3333, 0.6667, 0.3264], ["Ga", 0.3333, 0.1667, 0.3264], ["Ga", 0.5, 0.5, 0.3264], ["Ga", 0.6667, 0.8333, 0.3264], ["Ga", 0.5, 0.0, 0.3264], ["Ga", 0.6667, 0.3333, 0.3264], ["Ga", 0.8333, 0.6667, 0.3264], ["Ga", 0.8333, 0.1667, 0.3264], ["N", 0.1667, 0.6667, 0.3146], ["N", 0.3333, 1.0, 0.3146], ["N", 0.1667, 0.1667, 0.3146], ["N", 0.3333, 0.5, 0.3146], ["N", 0.5, 0.8333, 0.3146], ["N", 0.5, 0.3333, 0.3146], ["N", 0.6667, 0.6667, 0.3146], ["N", 0.8333, 1.0, 0.3146], ["N", 0.6667, 0.1667, 0.3146], ["N", 0.8333, 0.5, 0.3146], ["N", 0.0, 0.8333, 0.3146], ["N", 1.0, 0.3333, 0.3146], ["H", 0.3333, 1.0, 0.2957], ["H", 0.1667, 0.1667, 0.2957], ["H", 0.3333, 0.5, 0.2957], ["H", 0.5, 0.8333, 0.2957], ["H", 0.6667, 0.6667, 0.2957], ["H", 0.6667, 0.1667, 0.2957], ["H", 0.8333, 0.5, 0.2957], ["H", 0.0, 0.8333, 0.2957], ["H", 1.0, 0.3333, 0.2957], ["Ga", 0.9994, 0.4976, 0.0077], ["Ga", 0.1532, 0.8199, 0.9983], ["Ga", 0.0021, 0.0014, 0.9969], ["Ga", 0.1648, 0.3372, 0.9988], ["Ga", 0.3361, 0.6678, 0.9966], ["Ga", 0.3318, 0.1646, 0.0066], ["Ga", 0.4943, 0.4935, 0.9993], ["Ga", 0.6662, 0.835, 0.0052], ["Ga", 0.4946, 0.0067, 0.9976], ["Ga", 0.6719, 0.3369, 0.9989], ["Ga", 0.8303, 0.6687, 0.997], ["Ga", 0.8229, 0.1567, 0.9997], ["N", 0.1702, 0.6645, 0.0121], ["N", 0.3216, 0.9906, 0.0118], ["N", 0.1656, 0.1699, 0.0114], ["N", 0.3319, 0.5023, 0.0114], ["N", 0.4988, 0.8392, 0.0105], ["N", 0.5026, 0.3308, 0.0124], ["N", 0.6617, 0.6635, 0.0112], ["N", 0.837, 0.9976, 0.0125], ["N", 0.6616, 0.1665, 0.0118], ["N", 0.8346, 0.5056, 0.0123], ["N", 0.9957, 0.8332, 0.0109], ["N", 0.9923, 0.3256, 0.0123], ["Ga", 0.1698, 0.6688, 0.0484], ["Ga", 0.332, 0.9968, 0.0482], ["Ga", 0.1644, 0.1667, 0.0481], ["Ga", 0.3332, 0.5009, 0.0472], ["Ga", 0.4983, 0.8341, 0.0476], ["Ga", 0.5021, 0.3346, 0.0486], ["Ga", 0.6666, 0.6651, 0.0479], ["Ga", 0.8355, 0.0007, 0.0484], ["Ga", 0.6657, 0.1666, 0.0475], ["Ga", 0.8315, 0.501, 0.0485], ["Ga", 0.9993, 0.8335, 0.0469], ["Ga", 0.9991, 0.3303, 0.0487], ["N", 0.0, 0.5, 0.0598], ["N", 0.1667, 0.8333, 0.0598], ["N", 0.0, 0.0, 0.0598], ["N", 0.1667, 0.3333, 0.0598], ["N", 0.3333, 0.6667, 0.0598], ["N", 0.3333, 0.1667, 0.0598], ["N", 0.5, 0.5, 0.0598], ["N", 0.6667, 0.8333, 0.0598], ["N", 0.5, 0.0, 0.0598], ["N", 0.6667, 0.3333, 0.0598], ["N", 0.8333, 0.6667, 0.0598], ["N", 0.8333, 0.1667, 0.0598], ["Ga", 0.0, 0.5, 0.096], ["Ga", 0.1667, 0.8333, 0.096], ["Ga", 0.0, 0.0, 0.096], ["Ga", 0.1667, 0.3333, 0.096], ["Ga", 0.3333, 0.6667, 0.096], ["Ga", 0.3333, 0.1667, 0.096], ["Ga", 0.5, 0.5, 0.096], ["Ga", 0.6667, 0.8333, 0.096], ["Ga", 0.5, 0.0, 0.096], ["Ga", 0.6667, 0.3333, 0.096], ["Ga", 0.8333, 0.6667, 0.096], ["Ga", 0.8333, 0.1667, 0.096], ["N", 0.1667, 0.6667, 0.1078], ["N", 0.3333, 1.0, 0.1078], ["N", 0.1667, 0.1667, 0.1078], ["N", 0.3333, 0.5, 0.1078], ["N", 0.5, 0.8333, 0.1078], ["N", 0.5, 0.3333, 0.1078], ["N", 0.6667, 0.6667, 0.1078], ["N", 0.8333, 1.0, 0.1078], ["N", 0.6667, 0.1667, 0.1078], ["N", 0.8333, 0.5, 0.1078], ["N", 0.0, 0.8333, 0.1078], ["N", 1.0, 0.3333, 0.1078], ["Ga", 0.1667, 0.6667, 0.1439], ["Ga", 0.3333, 1.0, 0.1439], ["Ga", 0.1667, 0.1667, 0.1439], ["Ga", 0.3333, 0.5, 0.1439], ["Ga", 0.5, 0.8333, 0.1439], ["Ga", 0.5, 0.3333, 0.1439], ["Ga", 0.6667, 0.6667, 0.1439], ["Ga", 0.8333, 1.0, 0.1439], ["Ga", 0.6667, 0.1667, 0.1439], ["Ga", 0.8333, 0.5, 0.1439], ["Ga", 0.0, 0.8333, 0.1439], ["Ga", 1.0, 0.3333, 0.1439], ["N", 0.0, 0.5, 0.1558], ["N", 0.1667, 0.8333, 0.1558], ["N", 0.0, 0.0, 0.1558], ["N", 0.1667, 0.3333, 0.1558], ["N", 0.3333, 0.6667, 0.1558], ["N", 0.3333, 0.1667, 0.1558], ["N", 0.5, 0.5, 0.1558], ["N", 0.6667, 0.8333, 0.1558], ["N", 0.5, 0.0, 0.1558], ["N", 0.6667, 0.3333, 0.1558], ["N", 0.8333, 0.6667, 0.1558], ["N", 0.8333, 0.1667, 0.1558], ["Ga", 0.0, 0.5, 0.1919], ["Ga", 0.1667, 0.8333, 0.1919], ["Ga", 0.0, 0.0, 0.1919], ["Ga", 0.1667, 0.3333, 0.1919], ["Ga", 0.3333, 0.6667, 0.1919], ["Ga", 0.3333, 0.1667, 0.1919], ["Ga", 0.5, 0.5, 0.1919], ["Ga", 0.6667, 0.8333, 0.1919], ["Ga", 0.5, 0.0, 0.1919], ["Ga", 0.6667, 0.3333, 0.1919], ["Ga", 0.8333, 0.6667, 0.1919], ["Ga", 0.8333, 0.1667, 0.1919], ["N", 0.1667, 0.6667, 0.2037], ["N", 0.3333, 1.0, 0.2037], ["N", 0.1667, 0.1667, 0.2037], ["N", 0.3333, 0.5, 0.2037], ["N", 0.5, 0.8333, 0.2037], ["N", 0.5, 0.3333, 0.2037], ["N", 0.6667, 0.6667, 0.2037], ["N", 0.8333, 1.0, 0.2037], ["N", 0.6667, 0.1667, 0.2037], ["N", 0.8333, 0.5, 0.2037], ["N", 0.0, 0.8333, 0.2037], ["N", 1.0, 0.3333, 0.2037], ["H", 0.3333, 1.0, 0.2226], ["H", 0.1667, 0.1667, 0.2226], ["H", 0.3333, 0.5, 0.2226], ["H", 0.5, 0.8333, 0.2226], ["H", 0.6667, 0.6667, 0.2226], ["H", 0.6667, 0.1667, 0.2226], ["H", 0.8333, 0.5, 0.2226], ["H", 0.0, 0.8333, 0.2226], ["H", 1.0, 0.3333, 0.2226], ["Ca", 0.822, 0.6414, 0.8697], ["O", 0.2459, 0.1194, 0.5999], ["O", 0.0438, 0.6825, 0.6487], ["O", 0.6097, 0.4629, 0.7471], ["O", 0.8191, 0.6628, 0.9638], ["O", 0.9409, 0.4701, 0.7458], ["Ca", 0.2649, 0.796, 0.6726], ["Ca", 0.814, 0.5675, 0.6241], ["O", 0.4924, 0.2435, 0.6972], ["Ca", 0.3973, 0.0173, 0.7246], ["Ca", 0.3614, 0.3448, 0.5744], ["O", 0.6503, 0.7672, 0.7572], ["Ca", 0.2283, 0.2053, 0.8149], ["Ca", 0.8704, 0.9322, 0.7703], ["O", 0.7137, 0.3656, 0.9663], ["O", 0.9124, 0.4526, 0.5997], ["O", 0.9304, 0.8015, 0.6001], ["Ca", 0.5988, 0.4644, 0.6737], ["Ca", 0.1475, 0.2355, 0.6244], ["O", 0.0275, 0.395, 0.797], ["Ca", 0.5212, 0.2597, 0.7698], ["O", 0.0404, 0.0182, 0.6494], ["Ca", 0.0005, 0.8385, 0.9419], ["Ca", 0.4578, 0.3138, 0.8827], ["Ca", 0.3698, 0.6856, 0.7228], ["Ca", 0.4857, 0.5467, 0.7702], ["O", 0.2187, 0.9635, 0.9207], ["Ca", 0.8184, 0.9053, 0.6237], ["O", 0.8266, 0.9085, 0.6985], ["Ca", 0.6173, 0.4205, 0.8239], ["O", 0.1481, 0.8876, 0.5527], ["Ca", 0.057, 0.3461, 0.7244], ["O", 0.6272, 0.159, 0.7457], ["O", 0.7864, 0.1025, 0.9681], ["O", 0.5601, 0.2481, 0.9163], ["Ca", 0.9375, 0.4593, 0.6728], ["O", 0.4818, 0.5543, 0.5527], ["Ca", 0.0383, 0.0156, 0.5746], ["O", 0.9268, 0.1193, 0.5997], ["Ca", 0.271, 0.4655, 0.6737], ["Ca", 0.2703, 0.126, 0.6732], ["Ca", 0.4816, 0.5714, 0.6241], ["O", 0.8147, 0.2213, 0.5526], ["O", 0.4588, 0.037, 0.9656], ["O", 0.148, 0.2594, 0.5528], ["Ca", 0.9352, 0.4943, 0.8167], ["O", 0.0426, 0.3482, 0.6489], ["Ca", 0.7668, 0.3602, 0.897], ["Ca", 0.6372, 0.4835, 0.9398], ["Ca", 0.8445, 0.2688, 0.7715], ["O", 0.2617, 0.7867, 0.5999], ["Ca", 0.1591, 0.9004, 0.7685], ["O", 0.1423, 0.3527, 0.9663], ["Ca", 0.0282, 0.6778, 0.5743], ["O", 0.1595, 0.5723, 0.6974], ["Ca", 0.2007, 0.9815, 0.8784], ["O", 0.5948, 0.4526, 0.5999], ["O", 0.9505, 0.8065, 0.7469], ["O", 0.4343, 0.3613, 0.7983], ["O", 0.5796, 0.7868, 0.5997], ["O", 0.4947, 0.5786, 0.6982], ["Ca", 0.7162, 0.6892, 0.7234], ["O", 0.2952, 0.1734, 0.8547], ["O", 0.4815, 0.9263, 0.5527], ["Ca", 0.6005, 0.7965, 0.6741], ["O", 0.4991, 0.9086, 0.6994], ["O", 0.7951, 0.6326, 0.8276], ["Ca", 0.9257, 0.5175, 0.9472], ["O", 0.0372, 0.8018, 0.862], ["O", 0.7085, 0.0172, 0.6489], ["O", 0.0471, 0.6874, 0.793], ["O", 0.2882, 0.4932, 0.7475], ["Ca", 0.3112, 0.8491, 0.9444], ["Ca", 0.8134, 0.2364, 0.6237], ["Ca", 0.9278, 0.1259, 0.6731], ["O", 0.4728, 0.4497, 0.9672], ["Ca", 0.372, 0.6815, 0.5745], ["O", 0.3753, 0.6848, 0.6496], ["O", 0.8287, 0.241, 0.6975], ["O", 0.1012, 0.5449, 0.5515], ["Ca", 0.3604, 0.1788, 0.9373], ["O", 0.3766, 0.0154, 0.6492], ["Ca", 0.9306, 0.7946, 0.673], ["Ca", 0.0271, 0.3435, 0.5745], ["O", 0.3854, 0.3719, 0.9173], ["O", 0.1513, 0.9064, 0.6965], ["Ca", 0.0521, 0.0191, 0.7211], ["Ca", 0.6954, 0.0114, 0.5742], ["Ca", 0.9732, 0.1884, 0.9452], ["O", 0.7358, 0.3747, 0.7942], ["Ca", 0.4816, 0.902, 0.6239], ["O", 0.2531, 0.7865, 0.7445], ["Ca", 0.1541, 0.5728, 0.6237], ["Ca", 0.7188, 0.0353, 0.7241], ["Ca", 0.1453, 0.9029, 0.6238], ["O", 0.708, 0.6832, 0.6486], ["O", 0.4342, 0.2117, 0.5516], ["O", 0.6706, 0.4095, 0.8649], ["Ca", 0.6678, 0.1764, 0.9452], ["O", 0.3743, 0.3506, 0.6491], ["O", 0.8262, 0.5766, 0.6978], ["O", 0.0237, 0.0202, 0.9636], ["Ca", 0.6941, 0.6768, 0.5745], ["O", 0.7681, 0.8781, 0.5515], ["O", 0.9182, 0.1244, 0.7472], ["Ca", 0.7209, 0.3552, 0.7204], ["O", 0.8396, 0.5747, 0.9141], ["O", 0.3546, 0.6885, 0.9632], ["O", 0.8146, 0.5927, 0.5528], ["Ca", 0.0032, 0.8134, 0.8217], ["O", 0.7092, 0.3488, 0.6494], ["O", 0.8843, 0.3147, 0.9265], ["O", 0.1625, 0.2401, 0.7005], ["O", 0.2643, 0.4693, 0.6], ["O", 0.0686, 0.9981, 0.7974], ["O", 0.3025, 0.1208, 0.7473], ["Ca", 0.1496, 0.5733, 0.7706], ["Ca", 0.8391, 0.5777, 0.7688], ["Ca", 0.3605, 0.0103, 0.5745], ["O", 0.5964, 0.1346, 0.6001], ["Ca", 0.4876, 0.2408, 0.6238], ["O", 0.1163, 0.7609, 0.9659], ["Ca", 0.3763, 0.3367, 0.7234], ["Ca", 0.0516, 0.6869, 0.7202], ["Ca", 0.3309, 0.4887, 0.9448], ["Ca", 0.5999, 0.129, 0.6729], ["Ca", 0.705, 0.3482, 0.5744]]}, "structure_after_r2scan": {"lattice_angstrom": [[9.567, 5.524, 0.0], [-9.567, 5.524, 0.0], [0.0, 0.0, 54.134]], "sites_fractional": [["Ga", 0.0171, 0.5064, 0.5206], ["Ga", 0.1655, 0.8453, 0.5205], ["Ga", 0.0002, 0.0002, 0.513], ["Ga", 0.162, 0.3207, 0.5206], ["Ga", 0.3335, 0.6669, 0.513], ["Ga", 0.3504, 0.173, 0.5206], ["Ga", 0.4988, 0.5119, 0.5205], ["Ga", 0.6837, 0.8396, 0.5206], ["Ga", 0.4954, 0.9874, 0.5206], ["Ga", 0.6669, 0.3336, 0.513], ["Ga", 0.8287, 0.6541, 0.5206], ["Ga", 0.8321, 0.1787, 0.5205], ["N", 0.1718, 0.6799, 0.5063], ["N", 0.3375, 0.0018, 0.5072], ["N", 0.176, 0.163, 0.5066], ["N", 0.3251, 0.4938, 0.5066], ["N", 0.5094, 0.8296, 0.5066], ["N", 0.5051, 0.3465, 0.5063], ["N", 0.6709, 0.6684, 0.5072], ["N", 0.8384, 0.0132, 0.5063], ["N", 0.6584, 0.1604, 0.5066], ["N", 0.8428, 0.4963, 0.5066], ["N", 0.9918, 0.8271, 0.5066], ["N", 0.0042, 0.3351, 0.5072], ["Ga", 0.1657, 0.6686, 0.4703], ["Ga", 0.334, 0.0003, 0.4714], ["Ga", 0.1696, 0.1678, 0.4705], ["Ga", 0.3321, 0.4974, 0.4704], ["Ga", 0.503, 0.8345, 0.4704], ["Ga", 0.4991, 0.3352, 0.4703], ["Ga", 0.6673, 0.6669, 0.4714], ["Ga", 0.8324, 0.0019, 0.4703], ["Ga", 0.6654, 0.164, 0.4704], ["Ga", 0.8363, 0.5012, 0.4704], ["Ga", 0.9987, 0.8307, 0.4704], ["Ga", 0.0006, 0.3336, 0.4714], ["N", 0.0, 0.5, 0.4585], ["N", 0.1667, 0.8333, 0.4585], ["N", 0.0, 0.0, 0.4585], ["N", 0.1667, 0.3333, 0.4585], ["N", 0.3333, 0.6667, 0.4585], ["N", 0.3333, 0.1667, 0.4585], ["N", 0.5, 0.5, 0.4585], ["N", 0.6667, 0.8333, 0.4585], ["N", 0.5, 0.0, 0.4585], ["N", 0.6667, 0.3333, 0.4585], ["N", 0.8333, 0.6667, 0.4585], ["N", 0.8333, 0.1667, 0.4585], ["Ga", 0.0, 0.5, 0.4223], ["Ga", 0.1667, 0.8333, 0.4223], ["Ga", 0.0, 0.0, 0.4223], ["Ga", 0.1667, 0.3333, 0.4223], ["Ga", 0.3333, 0.6667, 0.4223], ["Ga", 0.3333, 0.1667, 0.4223], ["Ga", 0.5, 0.5, 0.4223], ["Ga", 0.6667, 0.8333, 0.4223], ["Ga", 0.5, 0.0, 0.4223], ["Ga", 0.6667, 0.3333, 0.4223], ["Ga", 0.8333, 0.6667, 0.4223], ["Ga", 0.8333, 0.1667, 0.4223], ["N", 0.1667, 0.6667, 0.4105], ["N", 0.3333, 1.0, 0.4105], ["N", 0.1667, 0.1667, 0.4105], ["N", 0.3333, 0.5, 0.4105], ["N", 0.5, 0.8333, 0.4105], ["N", 0.5, 0.3333, 0.4105], ["N", 0.6667, 0.6667, 0.4105], ["N", 0.8333, 1.0, 0.4105], ["N", 0.6667, 0.1667, 0.4105], ["N", 0.8333, 0.5, 0.4105], ["N", 0.0, 0.8333, 0.4105], ["N", 1.0, 0.3333, 0.4105], ["Ga", 0.1667, 0.6667, 0.3744], ["Ga", 0.3333, 1.0, 0.3744], ["Ga", 0.1667, 0.1667, 0.3744], ["Ga", 0.3333, 0.5, 0.3744], ["Ga", 0.5, 0.8333, 0.3744], ["Ga", 0.5, 0.3333, 0.3744], ["Ga", 0.6667, 0.6667, 0.3744], ["Ga", 0.8333, 1.0, 0.3744], ["Ga", 0.6667, 0.1667, 0.3744], ["Ga", 0.8333, 0.5, 0.3744], ["Ga", 0.0, 0.8333, 0.3744], ["Ga", 1.0, 0.3333, 0.3744], ["N", 0.0, 0.5, 0.3625], ["N", 0.1667, 0.8333, 0.3625], ["N", 0.0, 0.0, 0.3625], ["N", 0.1667, 0.3333, 0.3625], ["N", 0.3333, 0.6667, 0.3625], ["N", 0.3333, 0.1667, 0.3625], ["N", 0.5, 0.5, 0.3625], ["N", 0.6667, 0.8333, 0.3625], ["N", 0.5, 0.0, 0.3625], ["N", 0.6667, 0.3333, 0.3625], ["N", 0.8333, 0.6667, 0.3625], ["N", 0.8333, 0.1667, 0.3625], ["Ga", 0.0, 0.5, 0.3264], ["Ga", 0.1667, 0.8333, 0.3264], ["Ga", 0.0, 0.0, 0.3264], ["Ga", 0.1667, 0.3333, 0.3264], ["Ga", 0.3333, 0.6667, 0.3264], ["Ga", 0.3333, 0.1667, 0.3264], ["Ga", 0.5, 0.5, 0.3264], ["Ga", 0.6667, 0.8333, 0.3264], ["Ga", 0.5, 0.0, 0.3264], ["Ga", 0.6667, 0.3333, 0.3264], ["Ga", 0.8333, 0.6667, 0.3264], ["Ga", 0.8333, 0.1667, 0.3264], ["N", 0.1667, 0.6667, 0.3146], ["N", 0.3333, 1.0, 0.3146], ["N", 0.1667, 0.1667, 0.3146], ["N", 0.3333, 0.5, 0.3146], ["N", 0.5, 0.8333, 0.3146], ["N", 0.5, 0.3333, 0.3146], ["N", 0.6667, 0.6667, 0.3146], ["N", 0.8333, 1.0, 0.3146], ["N", 0.6667, 0.1667, 0.3146], ["N", 0.8333, 0.5, 0.3146], ["N", 0.0, 0.8333, 0.3146], ["N", 1.0, 0.3333, 0.3146], ["H", 0.3333, 1.0, 0.2957], ["H", 0.1667, 0.1667, 0.2957], ["H", 0.3333, 0.5, 0.2957], ["H", 0.5, 0.8333, 0.2957], ["H", 0.6667, 0.6667, 0.2957], ["H", 0.6667, 0.1667, 0.2957], ["H", 0.8333, 0.5, 0.2957], ["H", 0.0, 0.8333, 0.2957], ["H", 1.0, 0.3333, 0.2957], ["Ga", 0.9996, 0.4983, 0.0072], ["Ga", 0.1532, 0.8201, 0.9983], ["Ga", 0.0014, 0.0007, 0.9968], ["Ga", 0.1645, 0.3366, 0.9985], ["Ga", 0.3351, 0.6669, 0.9964], ["Ga", 0.332, 0.1649, 0.0062], ["Ga", 0.4944, 0.4942, 0.9993], ["Ga", 0.6663, 0.8359, 0.0047], ["Ga", 0.4936, 0.0058, 0.9976], ["Ga", 0.6707, 0.3363, 0.9987], ["Ga", 0.8298, 0.668, 0.9966], ["Ga", 0.8222, 0.1561, 0.9996], ["N", 0.1701, 0.6647, 0.0121], ["N", 0.3217, 0.9911, 0.0117], ["N", 0.1654, 0.1693, 0.0113], ["N", 0.3313, 0.5017, 0.0114], ["N", 0.4984, 0.8385, 0.0104], ["N", 0.5024, 0.3311, 0.0124], ["N", 0.6622, 0.6646, 0.0111], ["N", 0.8369, 0.9978, 0.0125], ["N", 0.6609, 0.166, 0.0117], ["N", 0.8341, 0.5049, 0.012], ["N", 0.9952, 0.8326, 0.0108], ["N", 0.9921, 0.3261, 0.012], ["Ga", 0.1697, 0.6687, 0.0482], ["Ga", 0.3318, 0.997, 0.0481], ["Ga", 0.1643, 0.1667, 0.0479], ["Ga", 0.333, 0.5008, 0.0471], ["Ga", 0.4982, 0.834, 0.0474], ["Ga", 0.502, 0.3345, 0.0484], ["Ga", 0.6667, 0.6654, 0.0477], ["Ga", 0.8354, 0.0006, 0.0483], ["Ga", 0.6655, 0.1665, 0.0473], ["Ga", 0.8315, 0.5011, 0.0482], ["Ga", 0.999, 0.8334, 0.0467], ["Ga", 0.999, 0.3304, 0.0483], ["N", 0.0, 0.5, 0.0598], ["N", 0.1667, 0.8333, 0.0598], ["N", 0.0, 0.0, 0.0598], ["N", 0.1667, 0.3333, 0.0598], ["N", 0.3333, 0.6667, 0.0598], ["N", 0.3333, 0.1667, 0.0598], ["N", 0.5, 0.5, 0.0598], ["N", 0.6667, 0.8333, 0.0598], ["N", 0.5, 0.0, 0.0598], ["N", 0.6667, 0.3333, 0.0598], ["N", 0.8333, 0.6667, 0.0598], ["N", 0.8333, 0.1667, 0.0598], ["Ga", 0.0, 0.5, 0.096], ["Ga", 0.1667, 0.8333, 0.096], ["Ga", 0.0, 0.0, 0.096], ["Ga", 0.1667, 0.3333, 0.096], ["Ga", 0.3333, 0.6667, 0.096], ["Ga", 0.3333, 0.1667, 0.096], ["Ga", 0.5, 0.5, 0.096], ["Ga", 0.6667, 0.8333, 0.096], ["Ga", 0.5, 0.0, 0.096], ["Ga", 0.6667, 0.3333, 0.096], ["Ga", 0.8333, 0.6667, 0.096], ["Ga", 0.8333, 0.1667, 0.096], ["N", 0.1667, 0.6667, 0.1078], ["N", 0.3333, 1.0, 0.1078], ["N", 0.1667, 0.1667, 0.1078], ["N", 0.3333, 0.5, 0.1078], ["N", 0.5, 0.8333, 0.1078], ["N", 0.5, 0.3333, 0.1078], ["N", 0.6667, 0.6667, 0.1078], ["N", 0.8333, 1.0, 0.1078], ["N", 0.6667, 0.1667, 0.1078], ["N", 0.8333, 0.5, 0.1078], ["N", 0.0, 0.8333, 0.1078], ["N", 1.0, 0.3333, 0.1078], ["Ga", 0.1667, 0.6667, 0.1439], ["Ga", 0.3333, 1.0, 0.1439], ["Ga", 0.1667, 0.1667, 0.1439], ["Ga", 0.3333, 0.5, 0.1439], ["Ga", 0.5, 0.8333, 0.1439], ["Ga", 0.5, 0.3333, 0.1439], ["Ga", 0.6667, 0.6667, 0.1439], ["Ga", 0.8333, 1.0, 0.1439], ["Ga", 0.6667, 0.1667, 0.1439], ["Ga", 0.8333, 0.5, 0.1439], ["Ga", 0.0, 0.8333, 0.1439], ["Ga", 1.0, 0.3333, 0.1439], ["N", 0.0, 0.5, 0.1558], ["N", 0.1667, 0.8333, 0.1558], ["N", 0.0, 0.0, 0.1558], ["N", 0.1667, 0.3333, 0.1558], ["N", 0.3333, 0.6667, 0.1558], ["N", 0.3333, 0.1667, 0.1558], ["N", 0.5, 0.5, 0.1558], ["N", 0.6667, 0.8333, 0.1558], ["N", 0.5, 0.0, 0.1558], ["N", 0.6667, 0.3333, 0.1558], ["N", 0.8333, 0.6667, 0.1558], ["N", 0.8333, 0.1667, 0.1558], ["Ga", 0.0, 0.5, 0.1919], ["Ga", 0.1667, 0.8333, 0.1919], ["Ga", 0.0, 0.0, 0.1919], ["Ga", 0.1667, 0.3333, 0.1919], ["Ga", 0.3333, 0.6667, 0.1919], ["Ga", 0.3333, 0.1667, 0.1919], ["Ga", 0.5, 0.5, 0.1919], ["Ga", 0.6667, 0.8333, 0.1919], ["Ga", 0.5, 0.0, 0.1919], ["Ga", 0.6667, 0.3333, 0.1919], ["Ga", 0.8333, 0.6667, 0.1919], ["Ga", 0.8333, 0.1667, 0.1919], ["N", 0.1667, 0.6667, 0.2037], ["N", 0.3333, 1.0, 0.2037], ["N", 0.1667, 0.1667, 0.2037], ["N", 0.3333, 0.5, 0.2037], ["N", 0.5, 0.8333, 0.2037], ["N", 0.5, 0.3333, 0.2037], ["N", 0.6667, 0.6667, 0.2037], ["N", 0.8333, 1.0, 0.2037], ["N", 0.6667, 0.1667, 0.2037], ["N", 0.8333, 0.5, 0.2037], ["N", 0.0, 0.8333, 0.2037], ["N", 1.0, 0.3333, 0.2037], ["H", 0.3333, 1.0, 0.2226], ["H", 0.1667, 0.1667, 0.2226], ["H", 0.3333, 0.5, 0.2226], ["H", 0.5, 0.8333, 0.2226], ["H", 0.6667, 0.6667, 0.2226], ["H", 0.6667, 0.1667, 0.2226], ["H", 0.8333, 0.5, 0.2226], ["H", 0.0, 0.8333, 0.2226], ["H", 1.0, 0.3333, 0.2226], ["Ca", 0.8097, 0.631, 0.8703], ["O", 0.2324, 0.1158, 0.6], ["O", 0.0253, 0.677, 0.6487], ["O", 0.5845, 0.454, 0.747], ["O", 0.8184, 0.6599, 0.9634], ["O", 0.9185, 0.4637, 0.7463], ["Ca", 0.2473, 0.7906, 0.6734], ["Ca", 0.7989, 0.5627, 0.625], ["O", 0.4724, 0.2371, 0.6973], ["Ca", 0.3746, 0.0092, 0.7251], ["Ca", 0.3501, 0.3414, 0.5751], ["O", 0.629, 0.7571, 0.7578], ["Ca", 0.2122, 0.1939, 0.8156], ["Ca", 0.8476, 0.9251, 0.7705], ["O", 0.7084, 0.3607, 0.9659], ["O", 0.8989, 0.4487, 0.5998], ["O", 0.9148, 0.7968, 0.6], ["Ca", 0.5803, 0.4588, 0.6742], ["Ca", 0.1321, 0.231, 0.6252], ["O", 0.0006, 0.389, 0.7976], ["Ca", 0.4982, 0.2527, 0.77], ["O", 0.0231, 0.0122, 0.6494], ["Ca", 1.0, 0.8368, 0.9418], ["Ca", 0.453, 0.3034, 0.8825], ["Ca", 0.3472, 0.6793, 0.7236], ["Ca", 0.4616, 0.5386, 0.7704], ["O", 0.215, 0.9581, 0.9206], ["Ca", 0.8015, 0.9, 0.6247], ["O", 0.8063, 0.9022, 0.6986], ["Ca", 0.596, 0.4123, 0.8242], ["O", 0.1395, 0.8839, 0.5524], ["Ca", 0.0396, 0.3399, 0.7257], ["O", 0.6049, 0.153, 0.7461], ["O", 0.7851, 0.0992, 0.9681], ["O", 0.5568, 0.2341, 0.9157], ["Ca", 0.9184, 0.453, 0.6737], ["O", 0.4729, 0.5506, 0.5524], ["Ca", 0.0224, 0.0103, 0.576], ["O", 0.9117, 0.115, 0.5998], ["Ca", 0.2521, 0.4598, 0.6745], ["Ca", 0.2512, 0.1198, 0.6737], ["Ca", 0.4658, 0.5671, 0.625], ["O", 0.806, 0.2175, 0.5524], ["O", 0.4564, 0.0332, 0.9655], ["O", 0.1379, 0.2574, 0.5526], ["Ca", 0.9083, 0.4866, 0.8175], ["O", 0.0244, 0.343, 0.6491], ["Ca", 0.7626, 0.3487, 0.896], ["Ca", 0.6313, 0.4772, 0.9389], ["Ca", 0.8201, 0.2627, 0.7719], ["O", 0.2462, 0.7817, 0.5998], ["Ca", 0.1359, 0.8932, 0.7689], ["O", 0.1421, 0.3488, 0.9659], ["Ca", 0.0169, 0.6746, 0.575], ["O", 0.1408, 0.5682, 0.6977], ["Ca", 0.1935, 0.9707, 0.878], ["O", 0.5793, 0.4478, 0.5999], ["O", 0.9288, 0.8002, 0.7471], ["O", 0.4132, 0.3543, 0.7989], ["O", 0.5657, 0.7828, 0.5999], ["O", 0.4745, 0.572, 0.6983], ["Ca", 0.6946, 0.682, 0.7238], ["O", 0.2876, 0.1643, 0.8554], ["O", 0.4714, 0.9243, 0.5526], ["Ca", 0.5815, 0.791, 0.6749], ["O", 0.4764, 0.9019, 0.6996], ["O", 0.775, 0.6238, 0.8292], ["Ca", 0.9194, 0.5114, 0.9463], ["O", 0.0211, 0.7963, 0.8627], ["O", 0.6906, 0.0114, 0.649], ["O", 0.0216, 0.6803, 0.7935], ["O", 0.2632, 0.487, 0.748], ["Ca", 0.3087, 0.8456, 0.9443], ["Ca", 0.7982, 0.2318, 0.6247], ["Ca", 0.91, 0.1205, 0.674], ["O", 0.4736, 0.4525, 0.9672], ["Ca", 0.3556, 0.676, 0.5759], ["O", 0.3577, 0.6791, 0.6496], ["O", 0.8052, 0.2334, 0.6976], ["O", 0.0927, 0.5432, 0.5518], ["Ca", 0.3602, 0.1722, 0.9367], ["O", 0.358, 0.01, 0.6491], ["Ca", 0.9119, 0.7889, 0.6737], ["Ca", 0.0163, 0.3404, 0.5751], ["O", 0.3957, 0.3737, 0.9179], ["O", 0.1332, 0.9005, 0.6969], ["Ca", 0.0343, 0.0134, 0.7218], ["Ca", 0.6837, 0.008, 0.5749], ["Ca", 0.9713, 0.1852, 0.945], ["O", 0.7114, 0.3687, 0.7943], ["Ca", 0.4662, 0.8971, 0.6247], ["O", 0.2295, 0.7795, 0.7452], ["Ca", 0.1368, 0.5674, 0.6247], ["Ca", 0.6984, 0.0311, 0.7243], ["Ca", 0.1304, 0.8985, 0.6247], ["O", 0.6905, 0.6777, 0.6487], ["O", 0.4258, 0.2099, 0.5519], ["O", 0.6632, 0.397, 0.8648], ["Ca", 0.6653, 0.1718, 0.9452], ["O", 0.3567, 0.3454, 0.6491], ["O", 0.8061, 0.5694, 0.6979], ["O", 0.0212, 0.0173, 0.9635], ["Ca", 0.6831, 0.6736, 0.5751], ["O", 0.7592, 0.8763, 0.5518], ["O", 0.8951, 0.1181, 0.7477], ["Ca", 0.6996, 0.349, 0.7209], ["O", 0.8292, 0.561, 0.9135], ["O", 0.3504, 0.684, 0.963], ["O", 0.8047, 0.5908, 0.5526], ["Ca", 0.9811, 0.8063, 0.8223], ["O", 0.6911, 0.3432, 0.6493], ["O", 0.8817, 0.3103, 0.9267], ["O", 0.1421, 0.2337, 0.7006], ["O", 0.248, 0.4639, 0.5999], ["O", 0.0472, 0.9908, 0.7982], ["O", 0.2788, 0.1133, 0.7474], ["Ca", 0.1241, 0.5672, 0.7713], ["Ca", 0.8156, 0.5713, 0.7691], ["Ca", 0.3496, 0.0071, 0.5751], ["O", 0.5808, 0.1295, 0.6], ["Ca", 0.4704, 0.2353, 0.6246], ["O", 0.1166, 0.7614, 0.966], ["Ca", 0.3575, 0.3293, 0.7236], ["Ca", 0.0299, 0.6798, 0.7207], ["Ca", 0.3308, 0.4858, 0.9444], ["Ca", 0.581, 0.1237, 0.6736], ["Ca", 0.6891, 0.3428, 0.5759]]}, "definitions": "The barrier for holes is the channel's valence edge less the insulator's, and that for electrons is the insulator's conduction edge less the channel's. By our own rule, the glass's valence edge passes over one filled level for every 20 anions, which in oxides usually puts it 0.2 to 0.7 eV under the highest, and with nitrogen can put it further. Its conduction edge passes over up to as many empty levels that are spread over fewer than ten atoms.", "notes_on_the_results": {"caveats": ["Half or more of this design's stacks partly crystallised, so its mean barriers aren't those of a wholly amorphous insulator."]}, "run_times": ["r²SCAN and HSE06 on the channel's crystal (4 atoms): 11 s on 16 vCPUs (Intel Xeon).", "melt, quench and vibrations of the glass with PET-MAD, 6 runs (112 atoms): 1,870 to 2,284 s each on 4 vCPUs (AMD EPYC).", "r²SCAN relaxation of the glass in the DFT code, 6 runs (112 atoms): 133 to 741 s each on 16 vCPUs (AMD EPYC).", "levels of the glass in the DFT code, once with HSE06 and twice with dielectric-dependent PBE0, 6 runs (112 atoms): 326 to 710 s each on 16 vCPUs (AMD EPYC, Intel Xeon).", "melt and quench of the insulator on the channel with PET-MAD, 10 runs (295 atoms): 620 to 1,533 s each on 16 vCPUs (AMD EPYC, Intel Xeon).", "r²SCAN relaxation of the stack in the DFT code, 10 runs (385 atoms): 475 to 1,328 s each on 16 vCPUs (AMD EPYC, Intel Xeon)."]}